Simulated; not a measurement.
{"formula": "Ni2ZnSi", "space_group": "P4/mmm", "property": "electric field gradients and quadrupole couplings", "method": {"name": "r²SCAN", "program": "our DFT code", "known_error": "In our tests on 74 crystals, 83 quadrupole couplings of various elements lay typically 10% from the measured ones, and within 25% four times in five, though small ones can be far off."}, "notes": ["The gradients are for atoms at rest. Vzz is the tensor's principal value of largest size. A coupling is the size of eQVzz/h, for the isotope's tabulated quadrupole moment Q (Stone, IAEA, INDC(NDS)-0833, 2021).", "The gradient at Ni is less sure than the known error says. In our repeats of gradients over 0.3 × 10²¹ V/m² that passed our other checks, our DFT code's and VASP's sizes differed by over a quarter at 17 of 48 sites of Ni and 12 of 44 of Ir, against 4% of all others."], "caution": "Some of these results are doubtful; see the notes after them.", "values": {"sites": {"Ni": {"Vzz_1e21_V_per_m2": -0.24, "asymmetry": 0.0, "isotope": "61Ni", "quadrupole_coupling_size_MHz": 0.96, "highest_NQR_line_MHz": 0.48}, "Zn": {"Vzz_1e21_V_per_m2": -0.35, "asymmetry": 0.0, "Vzz_axis": "along c", "isotope": "67Zn", "quadrupole_coupling_size_MHz": 1.02, "highest_NQR_line_MHz": 0.307}, "Si": {"Vzz_1e21_V_per_m2": -0.88, "asymmetry": 0.0}}}, "structure": {"cell": {"a": 2.725, "c": 6.066}, "sites": [["Ni", "2g", 0, 0, 0.2823], ["Zn", "1c", 0.5, 0.5, 0], ["Si", "1d", 0.5, 0.5, 0.5]], "relaxed_in": "r²SCAN", "starting_structure": "a calculated one from the Alexandria database"}, "ground_state": {"method": "r²SCAN", "program": "our DFT code", "energy_above_hull_meV_per_atom": 34, "magnetic_order": "none"}, "notes_on_the_results": {"notes": ["At Ni and Si, a coarser mesh of k-points may change the gradient by up to a quarter, or by 0.04 × 10²¹ V/m² where it is small."]}, "run_times": {"this_property": ["Our DFT code, r²SCAN single point with electric field gradients (4 atoms, 21,866 k-points): 17 s on 16 vCPUs (AMD EPYC).", "Our DFT code, r²SCAN single point with electric field gradients (4 atoms, 8,712 k-points): 25 s on 4 vCPUs (AMD EPYC).", "Together these used 6.2 vCPU-minutes."]}}